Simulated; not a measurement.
{"formula": "RbMn3Sb5", "space_group": "P6/mmm", "property": "Mössbauer parameters", "of": {"nucleus": "121Sb"}, "method": {"name": "r²SCAN+rVV10", "program": "dft", "known_error": "In our tests its isomer shifts missed 16 measured ones by 0.5 mm/s on average, and its quadrupole couplings missed 83 measured ones of various elements, three of them Sb's, by 10% in the median."}, "notes": ["The parameters are for atoms at rest. Velocities are for the γ ray of 37.13 keV. The coupling is eQVzz, for the ground level's tabulated quadrupole moment Q of −543 mb (Stone, IAEA, INDC(NDS)-0833, 2021). A site's number counts its element's sites in the structure's order.", "The hyperfine field rests on the calculated magnetic order, leaves out its orbital and dipolar parts, and isn't given as a value. At Sb in Pd₂MnSb it was 15% too large (Phys. Rev. C 13, OSTI 7362589).", "The isomer shift is against InSb, from the density at the nucleus by a straight line that is fitted to the measured shifts of 16 sites. In our tests that line put InSb itself at +0.47 mm/s, and not at zero. How well it ranks similar crystals hasn't been tested.", "Spin–orbit coupling is left out, which can move the gradients at and beside Sb. In our tests it moved some heavy elements' by next to nothing, and Bi's in Bi₂Se₃ by over half.", "The gradients are those of the magnetic state, whose order, uneven filling of the orbitals or slight distortion can give a site a gradient or an asymmetry that the structure's symmetry forbids.", "The remaining notes are on the crystal's structure and ground state.", "r²SCAN+rVV10 can give a metal moments that are too large, or that the real one lacks, and can choose the wrong order.", "r²SCAN's large moments on Mn made several metals' volumes over 5% too large in our tests."], "caution": "Some of these results are doubtful; see the notes after them.", "structure": {"cell": {"a": 5.478, "c": 9.02}, "sites": [["Rb", "1a", 0, 0, 0], ["Mn", "3g", 0.5, 0, 0.5], ["Sb", "1b", 0, 0, 0.5], ["Sb", "4h", "1/3", "2/3", 0.2523]], "relaxed_in": "r²SCAN+rVV10", "starting_structure": "a calculated one from the Open Quantum Materials Database"}, "values": {"sites": {"Sb1": {"isomer_shift_mm_per_s": -0.31, "quadrupole_coupling_mm_per_s": -6.18, "Vzz_1e21_V_per_m2": 14.1, "asymmetry": 0, "Vzz_axis": "along c", "contact_hyperfine_field_T": null}, "Sb2": {"isomer_shift_mm_per_s": -1.76, "quadrupole_coupling_mm_per_s": 12.74, "Vzz_1e21_V_per_m2": -29.1, "asymmetry": 0, "Vzz_axis": "along c", "contact_hyperfine_field_T": null}}, "mean_isomer_shift_mm_per_s": -1.47}, "ground_state": {"method": "r²SCAN+rVV10", "program": "dft", "energy_above_hull_meV_per_atom": 72, "magnetic_order": "antiferromagnetic", "kind_of_order_is_decided_in_this_method": false}, "notes_on_the_results": {"notes": ["At Sb1, a coarser mesh of k-points changes the quadrupole coupling by 0.55 mm/s.", "At Sb1 the calculation gives a contact hyperfine field of size 68.8 T.", "At Sb2 the calculation gives a contact hyperfine field of size 4.6 T.", "By Löwdin's projections, Sb1's valence shell holds 1.74 s and 3.63 p electrons, of which the p orbital along the axis of Vzz holds 1.15 electrons, and the two across it 1.24 each on average; Sb2's valence shell holds 1.79 s and 3.54 p electrons, of which the p orbital along the axis of Vzz holds 1.39 electrons, and the two across it 1.07 each on average. These counts move charge from anions to cations, so they compare only between sites with like neighbours, and to about 0.03 electron. In our tests such counts followed large changes of a gradient, but not always those of about 10%. In a few test crystals an s electron was worth about −19 mm/s of shift, and a p electron +1.", "The remaining notes are on the crystal's structure and ground state.", "The magnetic order is undecided, since the lowest states are too close to rank with confidence."]}, "run_times": {"this_property": ["r²SCAN+rVV10 single point with electric field gradients, 2 runs (18 atoms, spin-polarised): 33 s (243 k-points) and 68 s (576 k-points) on 16 vCPUs (Intel Xeon).", "r²SCAN+rVV10 single point (18 atoms, 243 k-points, spin-polarised): 55 s on 16 vCPUs (Intel Xeon).", "Together these used 42 vCPU-minutes."]}}